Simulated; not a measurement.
{"film": "amorphous GeS₂", "guest": "Ca", "method": "Plane-wave PAW DFT in our DFT code, at Γ, in fixed periodic cells with one added atom of the guest. Many starts were proposed by a learned potential, and r²SCAN found every structure here, with a cutoff of 330 eV, coarse grids and a held total spin. Energies are single points at those structures, with a free spin and the program's search for lower electronic states, in r²SCAN, r²SCAN+rVV10 and PBEsol at 570 eV, and in HSE06 and DD-PBE0 at 510 eV. (The cutoffs are smooth, and the program's warnings quote their upper ends, 10% higher.) Another method may prefer another site, spin or path than r²SCAN's. DD-PBE0 is PBE0 with 1/ε∞ of exact exchange, here 0.23. A full shell with a wide gap was tested for a magnetic state only in r²SCAN. There is no spin–orbit coupling, and no thermal or zero-point term. A cell's highest filled and lowest empty Kohn–Sham levels are given where they lie at the guest, shifted for its images, which can put them outside the gap.", "cells": "The film is modelled by 6 periodic cells, with no surface, which were chosen from 10 for a low energy and a wide gap. First a learned NEP potential quenched them from the melt at a median rate of about 0.5 K/ps under 0.3 GPa, and the learned PET-MAD-S 1.6 annealed those. r²SCAN, in an earlier build of our DFT code, then aged each by keeping whichever of over 100 local disturbances lowered it, and r²SCAN+rVV10 relaxed it to zero stress. This record uses 2 of them. ", "check_against_measurements": "We found no measured energy of solution or charge level to check these against. In As₂Se₃, cells with Cu, Ag or Au are stablest at −1 at mid-gap, while tracers of all three drift as about +1 in the real glass. In HSE06, +1 lies under 0.1 eV higher (4% of the gap or less). The guest's Bader charge is nearly the same at both, so the glass holds the two further electrons. Ten ions' bonds in silica, two silicate glasses and As₂Se₃ were a mean of 3.7% from those in X-ray absorption, and mostly too long, which missed our mark of 3%. The measured ions have compensating charges nearby, which these lack, and six are in a glass of another composition.", "known_errors": "Cells scatter by a median 0.14 eV, and in 10 trials another seed's first search moved the stablest energy by a mean of 0.15 eV (each about 6% of a typical one), and at worst by 0.65 eV. In cells four times as large, 9 energies at charge +1 moved by a mean of 0.02 eV (about 1%), 16 at +2 by 0.10 eV (2%), and 10 at higher charges by 0.25 eV (5%), and at worst by 0.53 eV. About a tenth of charged sites have a potential that is centred away from the guest, and can be further off. VASP's r²SCAN, at the same structures, differed from 21 energies of solution by a mean of 0.04 eV (1.5%). A search twice as hard found a site over 0.1 eV lower for 16 of 81 charges, and ended that much higher for 3. Real films have rarer and deeper sites, and other defects, than a few small cells do, and their density may differ.", "film_alone": {"atoms_in_a_cell": {"Ge": 34, "S": 68}, "density_g_per_cm3": 2.77, "r²SCAN_permittivity_at_Γ_as_a_median_of_three_cells": {"static": 6.29, "optical": 4.33}, "flaws_summed_over_these_cells": {"Ge with 2 bonds": 3, "Ge with 3 bonds": 2}}, "definitions": "An energy of solution is that of moving one atom from its own crystal (fcc Ca, relaxed in each semilocal method on a dense mesh), or from the vacuum, to the lowest site found in a cell. Any electrons go to or from the middle of that method's gap. A real contact sets another Fermi level, and each eV higher adds the charge × 1 eV, so a negative energy needn't mean that the metal dissolves. A charge is the whole cell's, and needn't be the guest's oxidation state. Its images are corrected by Kumagai and Oba's scheme. Charges from 0 to +2 were tried. A learned potential relaxed over 100 starts in a cell, in its voids and its bonds, and at each charge r²SCAN relaxed the lowest few and some others. The guest replaces no atom, so a slow reaction with the film could end lower. A charge has values only if r²SCAN leaves no loose electron, hole or spin in the film in at least half of the cells, though the film's own bonds may take up or give a pair of electrons. A level under 0 or over the gap lies in a band. Two of the film's atoms count as bonded up to 0.33 Å over their covalent radii's sum, unless both are Si, Ge, B or P and they share two or more N, O or C neighbours. A bond is listed as broken or made only if their distance also changes by over 0.5 Å, and a metal's contacts with metals, Si or Ge aren't listed.", "stablest_charge_at_mid-gap": {"r²SCAN": "0", "r²SCAN+rVV10": "0", "PBEsol": "0", "HSE06": "0", "DD-PBE0": "0"}, "its_mean_energy_of_solution_eV": {"from_its_crystal": {"r²SCAN": -4.49, "r²SCAN+rVV10": -4.62, "PBEsol": -4.23}, "from_the_free_atom": {"r²SCAN": -6.6, "r²SCAN+rVV10": -6.85, "PBEsol": -6.34, "HSE06": -6.04, "DD-PBE0": -6.04}}, "methods_agree_on": {"the_stablest_charge": true, "the_sign_from_its_crystal": true, "the_sign_from_the_free_atom": true}, "by_charge": {"0": {"mean_from_its_crystal_eV": {"r²SCAN": -4.49, "r²SCAN+rVV10": -4.62, "PBEsol": -4.23}, "mean_from_the_free_atom_eV": {"r²SCAN": -6.6, "r²SCAN+rVV10": -6.85, "PBEsol": -6.34, "HSE06": -6.04, "DD-PBE0": -6.04}, "r²SCAN_lowest_sites": {"cell 1": {"from_its_crystal_eV": -4.24, "film's_bonds_changed": {"broken": {"Ge–S": 1}}, "neighbours_Å": "S 2.75, S 2.81, S 2.91, S 2.93, S 2.95, S 3.26", "guest's_Bader_charge_e": 1.55, "cell's_moment_μB": 0, "atoms_within_3.6_Å_of_the_guest_xyz": "S 1.21 -1.80 1.69; S 2.16 -0.88 -1.57; S -1.70 1.09 2.10; S -2.07 -2.00 0.53; S 1.76 2.13 1.02; S -1.12 -1.14 -2.84; Ge 0.79 -2.34 -2.51"}, "cell 2": {"from_its_crystal_eV": -4.74, "film's_bonds_changed": {"broken": {"S–S": 1}, "made": {"Ge–S": 1}}, "neighbours_Å": "S 2.65, S 2.82, S 2.83, S 2.89, S 2.92, S 3.09", "guest's_Bader_charge_e": 1.54, "cell's_moment_μB": 0, "atoms_within_3.6_Å_of_the_guest_xyz": "S -0.02 0.66 -2.57; S 2.82 0.09 0.17; S 0.19 -2.68 -0.91; S 1.09 -0.66 2.59; S -1.35 2.44 0.86; S -2.29 -1.04 1.81; Ge -2.47 1.12 2.33"}}}, "+2": {"mean_from_its_crystal_eV": {"r²SCAN": -2.89, "r²SCAN+rVV10": -3.02, "PBEsol": -2.78}, "mean_from_the_free_atom_eV": {"r²SCAN": -5.0, "r²SCAN+rVV10": -5.26, "PBEsol": -4.88, "HSE06": -4.51, "DD-PBE0": -4.51}, "r²SCAN_lowest_sites": {"cell 1": {"from_its_crystal_eV": -2.59, "charge_correction_in_that_eV": 0.89, "film's_bonds_changed": "none", "neighbours_Å": "S 2.71, S 2.80, S 2.82, S 2.88, S 2.98", "guest's_Bader_charge_e": 1.58, "cell's_moment_μB": 0, "atoms_within_3.6_Å_of_the_guest_xyz": "S -2.55 -0.29 -0.88; S 0.03 2.78 -0.38; S -0.68 -0.42 2.71; S 2.54 -0.72 -1.15; S -0.11 -2.92 -0.61"}, "cell 2": {"from_its_crystal_eV": -3.2, "charge_correction_in_that_eV": 0.95, "film's_bonds_changed": "none", "neighbours_Å": "S 2.79, S 2.82, S 2.89, S 2.94, S 2.94, S 2.98", "guest's_Bader_charge_e": 1.58, "cell's_moment_μB": 0, "atoms_within_3.6_Å_of_the_guest_xyz": "S -1.69 -1.65 1.49; S -0.53 0.76 -2.66; S -0.02 -2.56 -1.35; S -0.08 2.93 0.21; S 2.62 0.31 -1.31; S 2.15 0.10 2.07"}}}}, "charges_with_no_value": {"+1": "In r²SCAN a hole lies in the film, or in a new bond between its anions, in most or all of the cells."}, "doubts": ["Some of these results are doubtful; see the notes after them."], "notes_on_the_results": {"doubts": ["No lower charge than the stablest was tried.", "At charge 0 in cell 1, the guest binds to or undoes a flaw of the cell's own (Ge with 2 bonds), which may hold some of the charge, and may be rarer in a real film.", "At charge 0 in cell 2, the guest binds to or undoes a flaw of the cell's own (Ge with 3 bonds), which may hold some of the charge, and may be rarer in a real film.", "At charge +2 in cell 1, the guest binds to or undoes a flaw of the cell's own (Ge with 2 bonds), which may hold some of the charge, and may be rarer in a real film."]}, "run_times": ["the guest's starting places, by geometry alone, 2 runs: 8 to 11 s each on 4 vCPUs (AMD EPYC 9755).", "relaxations with a learned potential, and not DFT, 12 runs (103 atoms): 4 to 19 s each on one shared H100.", "relaxations at each charge, in r²SCAN at the searches' cutoff, in our DFT code, 2 runs (103 atoms): 55 to 80 s each on one H100.", "single points in r²SCAN, then r²SCAN+rVV10, then PBEsol, with the search for lower states, in our DFT code, 6 runs (102 to 103 atoms): 80 to 240 s each on 8 vCPUs (AMD EPYC, AMD EPYC 9755).", "single points in HSE06, then DD-PBE0, with the search for lower states, in our DFT code, 2 runs (102 atoms): 15 to 22 s each on one H200.", "single points in HSE06, then DD-PBE0, with the search for lower states, in our DFT code, 4 runs (103 atoms): 17 to 22 s each on one H100.", "relaxations of the film with the guest taken out, in r²SCAN at the searches' cutoff, in our DFT code, 2 runs (102 atoms): 314 to 436 s each on 4 vCPUs (AMD EPYC 9755).", "single points in r²SCAN, with the search for lower states, in our DFT code, 2 runs (102 atoms): 109 to 119 s each on 8 vCPUs (AMD EPYC 9755).", "relaxations at each charge, in r²SCAN at the searches' cutoff, in our DFT code (103 atoms): 268 s on 4 vCPUs (AMD EPYC 9755).", "the free atom in r²SCAN, in our DFT code (1 atoms): 54 s on 8 vCPUs (AMD EPYC).", "the free atom in r²SCAN+rVV10, in our DFT code (1 atoms): 56 s on 8 vCPUs (AMD EPYC).", "the free atom in PBEsol, in our DFT code (1 atoms): 7 s on 8 vCPUs (AMD EPYC).", "the free atom in HSE06, in our DFT code (1 atoms): 33 s on 8 vCPUs (AMD EPYC).", "the free atom in DD-PBE0, in our DFT code (1 atoms): 67 s on 8 vCPUs (Intel Xeon).", "the guest's own crystal, relaxed in r²SCAN, in our DFT code (1 atoms): 35 s on 8 vCPUs (AMD EPYC).", "the guest's own crystal, relaxed in r²SCAN+rVV10, in our DFT code (1 atoms): 47 s on 8 vCPUs (AMD EPYC).", "the guest's own crystal, relaxed in PBEsol, in our DFT code (1 atoms): 14 s on 8 vCPUs (AMD EPYC)."]}